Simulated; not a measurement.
{"material": "WSi₂ on β-Ga₂O₃(001)", "family": "contacts to zinc oxide and gallium oxide", "design": {"semiconductor": "beta-Ga2O3", "face": "(001)", "contact": "WSi2"}, "name": "WSi₂ on β-Ga₂O₃(001)", "semiconductor": "beta-Ga2O3", "semiconductor_face": "(001)", "contact": "WSi2", "contact_structure": "MoSi₂ type", "contact_space_group": "I4/mmm", "spin": "none, so any magnetic order is left out", "terminating_element": null, "segregated_element": null, "method": "Periodic cells of alternating semiconductor and contact, each with two interfaces and its own orientation of the contact, which takes the strain. The learned potential PET-MAD chose each cell's endings and arrangement. The DFT code then relaxed all but the semiconductor's middle in r²SCAN (PAW, 480 eV). A barrier joins r²SCAN's Fermi level to the bulk's HSE06 band edges through the electrostatic potential in that middle. It and the interface energy are means of the cell's two interfaces. The interface energy is against the bulk semiconductor and the strained contact, whose strain energy is the learned potential's, at the chemical potentials given, which are in the middle of any range that is left free, and against the pure element for any added atoms. That with no reservoir has each cell at the potentials that favour it least, of those that the two crystals allow. A relaxation has settled once its forces are under 0.12 eV/Å and the next step promises under 0.03 eV, or once they are under 0.35 eV/Å and two steps have gained under 0.03 eV.", "check_against_measurements": {"summary": "This method failed its comparison with measurements on such contacts. Against published electron barriers of 28 contacts on ZnO and β-Ga₂O₃, it was 0.57 eV off (root mean square), and 0.28 eV too low on average. The difference between two contacts was 0.75 eV off, which is worse than the 0.25 eV of predicting none, as it makes barriers vary with the metal far more than measured ones do. Compounds and interface energies are unchecked. That comparison came before the search was made to favour stoichiometric faces, and a rerun of most of its cases was still worse than predicting none. The calculated gaps of ZnO and β-Ga₂O₃ are only 2.50 and 4.19 eV, against a measured 3.35 (as quoted in Allen's thesis, University of Canterbury, 2008) and 4.88 (as quoted by Mock et al., Physical Review B 96, 245205, 2017), so hole barriers are probably too low. So these values are this method's, and aren't known to be a real contact's.", "properties": {}}, "notes": ["every interface is clean and at 0 K; the search lets the outer 3 to 4 Å of each crystal mix, which for a reactive metal can take up most or all of the contact, as that may be only 11 Å thick", "the search is short and can miss the lowest arrangement, and the barriers have no image lowering or band bending", "the k-mesh is shifted to leave out the zone's centre, so states at a band's very edge aren't sampled; a negative barrier means that the Fermi level lies in the band, and its size is rough", "in choosing the cells, any more or less O than a stoichiometric face has was priced at whichever end of the semiconductor's range of chemical potentials favours it least"], "caution": "Some of these results are doubtful; see the notes after them.", "electron_barrier_eV": 0.68, "hole_barrier_eV": 3.51, "hse06_band_gap_eV": 4.19, "interface_energy_J_per_m2": 1.89, "interface_energy_with_no_reservoir_J_per_m2": 1.89, "values_are": "means over the cells", "cells_without_a_result": 0, "barrier_standard_error_eV": 0.36, "barrier_standard_error_is": "from these cells' scatter", "chemical_potentials_against_the_elements_eV": {"Ga": -2.61, "O": -1.74, "W": -0.47, "Si": -0.23}, "cells": [{"contact_face": "(001)", "contact_strains_percent": [-4.6, -5.4], "area_angstrom2": 74.5, "formula": "Ga64O96Si64W32", "electron_barrier_eV": 0.32, "hole_barrier_eV": 3.86, "interface_energy_J_per_m2": 1.62, "k_mesh": [4, 2, 1], "largest_force_eV_per_angstrom": 0.08, "relaxation_settled": true, "thickest_mixed_layer_angstrom": 0.0, "contact_atoms": 96, "contact_atoms_over_3.6_angstrom_from_the_semiconductors": 80, "structure_from_the_learned_potential": {"lattice_angstrom": [[-6.077, 0.0, 0.0], [0.0, -12.256, 0.0], [-1.514, -5.199, 39.764]], "species": ["Si", "Si", "Si", "Si", "Si", "Si", "Si", "Si", "W", "W", "W", "W", "W", "W", "W", "W", "Si", "Si", "Si", "Si", "Si", "Si", "Si", "Si", "O", "O", "O", "O", "Ga", "Ga", "Ga", "Ga", "O", "O", "O", "O", "Ga", "Ga", "Ga", "Ga", "O", "O", "O", "O", "O", "O", "O", "O", "Ga", "Ga", "Ga", "Ga", "O", "O", "O", "O", "Ga", "Ga", "Ga", "Ga", "O", "O", "O", "O", "O", "O", "O", "O", "Ga", "Ga", "Ga", "Ga", "O", "O", "O", "O", "Ga", "Ga", "Ga", "Ga", "O", "O", "O", "O", "O", "O", "O", "O", "Ga", "Ga", "Ga", "Ga", "O", "O", "O", "O", "Ga", "Ga", "Ga", "Ga", "O", "O", "O", "O", "O", "O", "O", "O", "Ga", "Ga", "Ga", "Ga", "O", "O", "O", "O", "Ga", "Ga", "Ga", "Ga", "O", "O", "O", "O", "O", "O", "O", "O", "Ga", "Ga", "Ga", "Ga", "O", "O", "O", "O", "Ga", "Ga", "Ga", "Ga", "O", "O", "O", "O", "O", "O", "O", "O", "Ga", "Ga", "Ga", "Ga", "O", "O", "O", "O", "Ga", "Ga", "Ga", "Ga", "O", "O", "O", "O", "O", "O", "O", "O", "Ga", "Ga", "Ga", "Ga", "O", "O", "O", "O", "Ga", "Ga", "Ga", "Ga", "O", "O", "O", "O", "Si", "Si", "Si", "Si", "Si", "Si", "Si", "Si", "W", "W", "W", "W", "W", "W", "W", "W", "Si", "Si", "Si", "Si", "Si", "Si", "Si", "Si", "Si", "Si", "Si", "Si", "Si", "Si", "Si", "Si", "W", "W", "W", "W", "W", "W", "W", "W", "Si", "Si", "Si", "Si", "Si", "Si", "Si", "Si", "Si", "Si", "Si", "Si", "Si", "Si", "Si", "Si", "W", "W", "W", "W", "W", "W", "W", "W", "Si", "Si", "Si", "Si", "Si", "Si", "Si", "Si"], "cartesian_positions_angstrom": [[-0.746, -2.623, -15.213], [-3.785, -2.623, -15.213], [-0.77, -8.751, -15.212], [-3.808, -8.751, -15.212], [-0.774, -11.796, -15.212], [-3.781, -5.667, -15.212], [-0.743, -5.667, -15.212], [-3.812, -11.796, -15.212], [-5.325, -1.081, -13.957], [-2.287, -1.081, -13.957], [-5.31, -7.209, -13.956], [-2.272, -7.208, -13.956], [-5.277, -4.142, -13.909], [-2.238, -4.142, -13.909], [-5.36, -10.27, -13.908], [-2.321, -10.27, -13.908], [-3.846, -8.685, -12.488], [-0.808, -8.685, -12.488], [-3.746, -2.556, -12.488], [-0.708, -2.556, -12.488], [-3.918, -11.843, -12.456], [-0.64, -5.714, -12.456], [-3.678, -5.714, -12.456], [-0.879, -11.843, -12.456], [-4.152, -11.976, -10.806], [-0.405, -5.846, -10.806], [-3.444, -5.846, -10.805], [-1.113, -11.976, -10.806], [-4.252, -8.887, -10.151], [-1.214, -8.887, -10.151], [-0.306, -2.759, -10.151], [-3.344, -2.758, -10.15], [-2.727, -9.889, -9.725], [-5.766, -9.889, -9.725], [-4.868, -3.76, -9.723], [-1.831, -3.76, -9.723], [-4.786, -5.636, -9.466], [-1.748, -5.636, -9.466], [-2.817, -11.764, -9.462], [-5.855, -11.764, -9.462], [-1.558, -7.521, -8.884], [-4.596, -7.522, -8.884], [-6.04, -1.395, -8.883], [-3.002, -1.394, -8.882], [-1.417, -11.644, -8.107], [-0.104, -5.516, -8.108], [-4.454, -11.644, -8.107], [-3.142, -5.516, -8.108], [-0.054, -7.4, -7.408], [-3.092, -7.4, -7.407], [-4.506, -1.273, -7.407], [-1.468, -1.273, -7.407], [-3.072, -9.301, -7.102], [-0.034, -9.3, -7.102], [-4.524, -3.173, -7.102], [-1.486, -3.173, -7.102], [-1.551, -10.29, -6.792], [-6.046, -4.163, -6.793], [-4.589, -10.29, -6.792], [-3.008, -4.163, -6.793], [-4.604, -7.043, -6.274], [-2.993, -0.914, -6.274], [-1.566, -7.043, -6.274], [0.046, -0.913, -6.274], [-4.564, -10.779, -5.039], [-3.033, -4.651, -5.039], [-1.526, -10.778, -5.039], [0.006, -4.651, -5.039], [-4.557, -7.505, -4.484], [-3.038, -1.377, -4.484], [-1.519, -7.505, -4.484], [0.0, -1.377, -4.484], [-4.557, -2.371, -4.196], [-3.038, -8.498, -4.196], [-1.519, -2.371, -4.196], [0.0, -8.498, -4.196], [-4.557, -4.28, -3.866], [-3.038, -10.408, -3.866], [-1.519, -4.28, -3.866], [0.0, -10.408, -3.866], [-4.557, -6.171, -3.178], [-3.038, -0.043, -3.178], [-1.519, -6.171, -3.178], [0.0, -0.043, -3.178], [-4.557, -10.242, -2.462], [-3.038, -4.115, -2.462], [-1.519, -10.242, -2.462], [0.0, -4.115, -2.462], [-4.557, -12.133, -1.775], [-3.038, -6.005, -1.775], [-1.519, -12.133, -1.775], [0.0, -6.005, -1.775], [-4.557, -1.787, -1.445], [-3.038, -7.915, -1.445], [-1.519, -1.787, -1.445], [0.0, -7.915, -1.445], [-4.557, -8.908, -1.156], [-3.038, -2.78, -1.156], [-1.519, -8.908, -1.156], [0.0, -2.78, -1.156], [-4.557, -5.652, -0.616], [-3.038, -11.78, -0.616], [-1.519, -5.652, -0.616], [0.0, -11.78, -0.616], [-4.557, -9.376, 0.616], [-3.038, -3.248, 0.616], [-1.519, -9.376, 0.616], [0.0, -3.248, 0.616], [-4.557, -6.119, 1.156], [-3.038, -12.247, 1.156], [-1.519, -6.119, 1.156], [0.0, -12.247, 1.156], [-4.557, -0.985, 1.445], [-3.038, -7.113, 1.445], [-1.519, -0.985, 1.445], [0.0, -7.113, 1.445], [-4.557, -2.894, 1.775], [-3.038, -9.022, 1.775], [-1.519, -2.894, 1.775], [0.0, -9.022, 1.775], [-4.557, -4.785, 2.462], [-3.038, -10.913, 2.462], [-1.519, -4.785, 2.462], [0.0, -10.913, 2.462], [-4.557, -8.857, 3.178], [-3.038, -2.729, 3.178], [-1.519, -8.857, 3.178], [0.0, -2.729, 3.178], [-4.557, -10.747, 3.866], [-3.038, -4.619, 3.866], [-1.519, -10.747, 3.866], [0.0, -4.619, 3.866], [-4.557, -0.401, 4.196], [-3.038, -6.529, 4.196], [-1.519, -0.401, 4.196], [0.0, -6.529, 4.196], [-4.557, -7.522, 4.484], [-3.038, -1.394, 4.484], [-1.519, -7.522, 4.484], [0.0, -1.394, 4.484], [-4.563, -4.248, 5.04], [-3.032, -10.375, 5.04], [-1.525, -4.248, 5.04], [0.006, -10.376, 5.04], [-4.604, -7.984, 6.274], [-2.992, -1.857, 6.274], [-1.565, -7.983, 6.275], [0.046, -1.857, 6.274], [-4.586, -4.738, 6.793], [-1.548, -4.737, 6.793], [-6.044, -10.864, 6.794], [-3.005, -10.864, 6.793], [-4.522, -11.854, 7.101], [-1.484, -11.854, 7.101], [-0.032, -5.726, 7.103], [-3.07, -5.727, 7.103], [-1.467, -1.498, 7.406], [-4.505, -1.498, 7.406], [-0.052, -7.627, 7.407], [-3.091, -7.627, 7.407], [-3.14, -9.509, 8.106], [-0.102, -9.509, 8.106], [-1.416, -3.382, 8.107], [-4.455, -3.382, 8.106], [-6.043, -1.377, 8.882], [-3.004, -1.376, 8.882], [-4.592, -7.505, 8.886], [-1.553, -7.505, 8.885], [-5.851, -3.263, 9.462], [-2.813, -3.263, 9.462], [-4.785, -9.391, 9.466], [-1.746, -9.391, 9.466], [-1.83, -11.267, 9.721], [-4.868, -11.267, 9.722], [-2.726, -5.139, 9.724], [-5.765, -5.139, 9.723], [-3.344, -0.011, 10.147], [-0.306, -0.011, 10.147], [-1.213, -6.138, 10.149], [-4.251, -6.138, 10.149], [-0.401, -9.185, 10.803], [-3.44, -9.186, 10.803], [-1.11, -3.053, 10.804], [-4.148, -3.052, 10.804], [-0.633, -9.304, 12.453], [-3.671, -9.304, 12.453], [-0.876, -3.174, 12.453], [-3.914, -3.174, 12.453], [-3.737, -0.211, 12.484], [-0.699, -0.211, 12.484], [-0.8, -6.338, 12.485], [-3.838, -6.338, 12.485], [-5.268, -10.876, 13.904], [-2.315, -4.748, 13.904], [-5.354, -4.748, 13.904], [-2.23, -10.876, 13.904], [-5.303, -7.808, 13.953], [-2.265, -7.808, 13.953], [-5.319, -1.68, 13.955], [-2.281, -1.68, 13.955], [-3.775, -9.353, 15.206], [-0.736, -9.353, 15.206], [-3.808, -3.225, 15.206], [-0.77, -3.225, 15.206], [-3.804, -6.269, 15.207], [-0.766, -6.269, 15.207], [-0.741, -0.141, 15.208], [-3.78, -0.141, 15.208], [-2.263, -10.876, 16.54], [-2.272, -7.81, 16.543], [-2.285, -4.748, 16.539], [-2.276, -1.682, 16.543], [-5.301, -10.876, 16.54], [-5.31, -7.81, 16.543], [-5.323, -4.748, 16.539], [-5.314, -1.682, 16.543], [-0.752, -0.148, 17.895], [-0.75, -9.342, 17.89], [-0.76, -6.276, 17.894], [-0.762, -3.215, 17.89], [-3.791, -0.148, 17.895], [-3.789, -9.342, 17.89], [-3.798, -6.276, 17.894], [-3.8, -3.215, 17.89], [-2.27, -10.874, 19.206], [-2.272, -7.811, 19.206], [-2.278, -4.746, 19.206], [-2.275, -1.683, 19.206], [-5.308, -10.874, 19.206], [-5.311, -7.811, 19.206], [-5.316, -4.746, 19.206], [-5.313, -1.683, 19.206], [-0.753, -0.15, 20.551], [-0.75, -9.343, 20.55], [-0.756, -6.278, 20.55], [-0.758, -3.215, 20.55], [-3.792, -0.15, 20.551], [-3.789, -9.343, 20.55], [-3.794, -6.278, 20.55], [-3.797, -3.215, 20.55], [-5.317, -1.683, 21.864], [-5.308, -10.872, 21.868], [-5.31, -7.811, 21.864], [-5.319, -4.744, 21.868], [-2.279, -1.683, 21.864], [-2.27, -10.872, 21.868], [-2.272, -7.811, 21.864], [-2.281, -4.744, 21.868], [-0.753, -0.152, 23.214], [-0.744, -9.342, 23.216], [-0.756, -6.28, 23.213], [-0.765, -3.214, 23.216], [-3.791, -0.152, 23.214], [-3.782, -9.342, 23.216], [-3.795, -6.28, 23.213], [-3.803, -3.214, 23.216]]}, "structure_relaxed_in_r2scan": {"lattice_angstrom": [[-6.077, 0.0, 0.0], [0.0, -12.256, 0.0], [-1.516, -5.196, 39.769]], "species": ["Si", "Si", "Si", "Si", "Si", "Si", "Si", "Si", "W", "W", "W", "W", "W", "W", "W", "W", "Si", "Si", "Si", "Si", "Si", "Si", "Si", "Si", "O", "O", "O", "O", "Ga", "Ga", "Ga", "Ga", "O", "O", "O", "O", "Ga", "Ga", "Ga", "Ga", "O", "O", "O", "O", "O", "O", "O", "O", "Ga", "Ga", "Ga", "Ga", "O", "O", "O", "O", "Ga", "Ga", "Ga", "Ga", "O", "O", "O", "O", "O", "O", "O", "O", "Ga", "Ga", "Ga", "Ga", "O", "O", "O", "O", "Ga", "Ga", "Ga", "Ga", "O", "O", "O", "O", "O", "O", "O", "O", "Ga", "Ga", "Ga", "Ga", "O", "O", "O", "O", "Ga", "Ga", "Ga", "Ga", "O", "O", "O", "O", "O", "O", "O", "O", "Ga", "Ga", "Ga", "Ga", "O", "O", "O", "O", "Ga", "Ga", "Ga", "Ga", "O", "O", "O", "O", "O", "O", "O", "O", "Ga", "Ga", "Ga", "Ga", "O", "O", "O", "O", "Ga", "Ga", "Ga", "Ga", "O", "O", "O", "O", "O", "O", "O", "O", "Ga", "Ga", "Ga", "Ga", "O", "O", "O", "O", "Ga", "Ga", "Ga", "Ga", "O", "O", "O", "O", "O", "O", "O", "O", "Ga", "Ga", "Ga", "Ga", "O", "O", "O", "O", "Ga", "Ga", "Ga", "Ga", "O", "O", "O", "O", "Si", "Si", "Si", "Si", "Si", "Si", "Si", "Si", "W", "W", "W", "W", "W", "W", "W", "W", "Si", "Si", "Si", "Si", "Si", "Si", "Si", "Si", "Si", "Si", "Si", "Si", "Si", "Si", "Si", "Si", "W", "W", "W", "W", "W", "W", "W", "W", "Si", "Si", "Si", "Si", "Si", "Si", "Si", "Si", "Si", "Si", "Si", "Si", "Si", "Si", "Si", "Si", "W", "W", "W", "W", "W", "W", "W", "W", "Si", "Si", "Si", "Si", "Si", "Si", "Si", "Si"], "cartesian_positions_angstrom": [[-0.757, -2.627, -15.21], [-3.795, -2.627, -15.21], [-0.762, -8.755, -15.21], [-3.8, -8.755, -15.21], [-0.766, -11.799, -15.22], [-3.791, -5.671, -15.22], [-0.752, -5.671, -15.22], [-3.805, -11.799, -15.22], [-5.332, -1.086, -13.938], [-2.293, -1.086, -13.938], [-5.302, -7.214, -13.938], [-2.264, -7.214, -13.938], [-5.293, -4.149, -13.892], [-2.254, -4.149, -13.892], [-5.341, -10.276, -13.892], [-2.303, -10.276, -13.892], [-3.829, -8.642, -12.457], [-0.79, -8.642, -12.457], [-3.766, -2.514, -12.457], [-0.728, -2.514, -12.457], [-3.932, -11.882, -12.449], [-0.626, -5.754, -12.449], [-3.664, -5.754, -12.449], [-0.893, -11.882, -12.449], [-4.164, -11.975, -10.791], [-0.393, -5.847, -10.791], [-3.431, -5.847, -10.791], [-1.126, -11.975, -10.791], [-4.268, -8.886, -10.146], [-1.229, -8.887, -10.146], [-0.29, -2.759, -10.146], [-3.328, -2.759, -10.146], [-2.738, -9.886, -9.683], [-5.776, -9.886, -9.683], [-4.858, -3.758, -9.683], [-1.82, -3.759, -9.683], [-4.785, -5.625, -9.459], [-1.746, -5.625, -9.459], [-2.811, -11.752, -9.459], [-5.849, -11.753, -9.459], [-1.576, -7.512, -8.853], [-4.613, -7.511, -8.853], [-6.02, -1.384, -8.853], [-2.983, -1.383, -8.853], [-1.412, -11.634, -8.089], [-0.107, -5.506, -8.089], [-4.45, -11.634, -8.089], [-3.146, -5.506, -8.089], [-0.057, -7.386, -7.412], [-3.095, -7.386, -7.412], [-4.501, -1.259, -7.412], [-1.463, -1.259, -7.412], [-3.077, -9.284, -7.061], [-0.039, -9.284, -7.061], [-4.518, -3.156, -7.061], [-1.48, -3.156, -7.061], [-1.556, -10.279, -6.796], [-6.04, -4.151, -6.796], [-4.594, -10.279, -6.796], [-3.002, -4.151, -6.796], [-4.606, -7.035, -6.258], [-2.99, -0.908, -6.258], [-1.567, -7.035, -6.258], [0.048, -0.907, -6.258], [-4.564, -10.762, -5.028], [-3.032, -4.635, -5.028], [-1.526, -10.763, -5.028], [0.007, -4.635, -5.028], [-4.557, -7.505, -4.484], [-3.038, -1.377, -4.484], [-1.519, -7.505, -4.484], [0.0, -1.377, -4.484], [-4.557, -2.371, -4.196], [-3.038, -8.498, -4.196], [-1.519, -2.371, -4.196], [0.0, -8.498, -4.196], [-4.557, -4.28, -3.866], [-3.038, -10.408, -3.866], [-1.519, -4.28, -3.866], [0.0, -10.408, -3.866], [-4.557, -6.171, -3.178], [-3.038, -0.043, -3.178], [-1.519, -6.171, -3.178], [0.0, -0.043, -3.178], [-4.557, -10.242, -2.462], [-3.038, -4.115, -2.462], [-1.519, -10.242, -2.462], [0.0, -4.115, -2.462], [-4.557, -12.133, -1.775], [-3.038, -6.005, -1.775], [-1.519, -12.133, -1.775], [0.0, -6.005, -1.775], [-4.557, -1.787, -1.445], [-3.038, -7.915, -1.445], [-1.519, -1.787, -1.445], [0.0, -7.915, -1.445], [-4.557, -8.908, -1.156], [-3.038, -2.78, -1.156], [-1.519, -8.908, -1.156], [0.0, -2.78, -1.156], [-4.557, -5.652, -0.616], [-3.038, -11.78, -0.616], [-1.519, -5.652, -0.616], [0.0, -11.78, -0.616], [-4.557, -9.376, 0.616], [-3.038, -3.248, 0.616], [-1.519, -9.376, 0.616], [0.0, -3.248, 0.616], [-4.557, -6.119, 1.156], [-3.038, -12.247, 1.156], [-1.519, -6.119, 1.156], [0.0, -12.247, 1.156], [-4.557, -0.985, 1.445], [-3.038, -7.113, 1.445], [-1.519, -0.985, 1.445], [0.0, -7.113, 1.445], [-4.557, -2.894, 1.775], [-3.038, -9.022, 1.775], [-1.519, -2.894, 1.775], [0.0, -9.022, 1.775], [-4.557, -4.785, 2.462], [-3.038, -10.913, 2.462], [-1.519, -4.785, 2.462], [0.0, -10.913, 2.462], [-4.557, -8.857, 3.178], [-3.038, -2.729, 3.178], [-1.519, -8.857, 3.178], [0.0, -2.729, 3.178], [-4.557, -10.747, 3.866], [-3.038, -4.619, 3.866], [-1.519, -10.747, 3.866], [0.0, -4.619, 3.866], [-4.557, -0.401, 4.196], [-3.038, -6.529, 4.196], [-1.519, -0.401, 4.196], [0.0, -6.529, 4.196], [-4.557, -7.522, 4.484], [-3.038, -1.394, 4.484], [-1.519, -7.522, 4.484], [0.0, -1.394, 4.484], [-4.564, -4.265, 5.028], [-3.031, -10.392, 5.028], [-1.526, -4.264, 5.028], [0.007, -10.392, 5.028], [-4.605, -7.992, 6.258], [-2.989, -1.864, 6.258], [-1.567, -7.992, 6.258], [0.049, -1.864, 6.257], [-4.594, -4.748, 6.796], [-1.555, -4.748, 6.796], [-6.039, -10.876, 6.796], [-3.001, -10.876, 6.796], [-4.518, -11.871, 7.06], [-1.479, -11.872, 7.06], [-0.038, -5.744, 7.06], [-3.077, -5.744, 7.06], [-1.462, -1.512, 7.412], [-4.5, -1.512, 7.411], [-0.056, -7.641, 7.412], [-3.094, -7.641, 7.412], [-3.144, -9.521, 8.088], [-0.106, -9.521, 8.088], [-1.41, -3.393, 8.088], [-4.449, -3.393, 8.088], [-6.019, -1.387, 8.852], [-2.981, -1.388, 8.852], [-4.612, -7.515, 8.852], [-1.574, -7.515, 8.852], [-5.847, -3.274, 9.458], [-2.809, -3.274, 9.458], [-4.783, -9.401, 9.458], [-1.745, -9.401, 9.458], [-1.818, -11.267, 9.682], [-4.856, -11.268, 9.682], [-2.735, -5.14, 9.682], [-5.774, -5.14, 9.682], [-3.326, -0.012, 10.144], [-0.288, -0.011, 10.144], [-1.227, -6.14, 10.144], [-4.266, -6.14, 10.144], [-0.391, -9.178, 10.789], [-3.429, -9.179, 10.789], [-1.124, -3.05, 10.789], [-4.162, -3.05, 10.789], [-0.623, -9.27, 12.447], [-3.661, -9.27, 12.446], [-0.891, -3.142, 12.447], [-3.929, -3.142, 12.447], [-3.764, -0.257, 12.455], [-0.726, -0.257, 12.455], [-0.788, -6.385, 12.455], [-3.826, -6.385, 12.455], [-5.29, -10.877, 13.89], [-2.3, -4.749, 13.89], [-5.338, -4.749, 13.89], [-2.252, -10.877, 13.89], [-5.299, -7.812, 13.935], [-2.261, -7.812, 13.935], [-5.329, -1.684, 13.936], [-2.291, -1.684, 13.936], [-3.788, -9.354, 15.218], [-0.75, -9.354, 15.218], [-3.802, -3.226, 15.218], [-0.764, -3.226, 15.218], [-3.798, -6.27, 15.207], [-0.759, -6.27, 15.207], [-0.754, -0.142, 15.207], [-3.792, -0.142, 15.207], [-2.272, -10.877, 16.53], [-2.273, -7.812, 16.537], [-2.28, -4.749, 16.53], [-2.278, -1.684, 16.537], [-5.31, -10.877, 16.53], [-5.312, -7.812, 16.537], [-5.318, -4.749, 16.53], [-5.316, -1.684, 16.537], [-0.756, -0.151, 17.883], [-0.755, -9.346, 17.889], [-0.758, -6.279, 17.883], [-0.758, -3.218, 17.889], [-3.794, -0.151, 17.883], [-3.793, -9.346, 17.889], [-3.796, -6.279, 17.883], [-3.796, -3.218, 17.889], [-2.276, -10.877, 19.214], [-2.276, -7.812, 19.21], [-2.275, -4.75, 19.214], [-2.275, -1.684, 19.21], [-5.315, -10.877, 19.214], [-5.314, -7.812, 19.21], [-5.313, -4.75, 19.214], [-5.313, -1.684, 19.21], [-0.757, -0.154, 20.556], [-0.757, -9.344, 20.552], [-0.756, -6.282, 20.556], [-0.756, -3.216, 20.552], [-3.795, -0.154, 20.556], [-3.796, -9.344, 20.552], [-3.794, -6.282, 20.556], [-3.794, -3.216, 20.552], [-5.315, -1.686, 21.883], [-5.312, -10.875, 21.877], [-5.313, -7.814, 21.883], [-5.316, -4.747, 21.877], [-2.277, -1.686, 21.883], [-2.274, -10.875, 21.877], [-2.274, -7.814, 21.883], [-2.277, -4.747, 21.877], [-0.754, -0.154, 23.229], [-0.753, -9.344, 23.236], [-0.759, -6.282, 23.229], [-0.76, -3.216, 23.236], [-3.792, -0.154, 23.229], [-3.791, -9.344, 23.236], [-3.797, -6.282, 23.229], [-3.799, -3.216, 23.236]]}}, {"contact_face": "(103)", "contact_strains_percent": [-1.1, -5.4], "area_angstrom2": 37.2, "formula": "Ga32O48Si28W14", "electron_barrier_eV": 1.04, "hole_barrier_eV": 3.15, "interface_energy_J_per_m2": 2.16, "k_mesh": [4, 4, 1], "largest_force_eV_per_angstrom": 0.119, "relaxation_settled": true, "thickest_mixed_layer_angstrom": 0.0, "contact_atoms": 42, "contact_atoms_over_3.6_angstrom_from_the_semiconductors": 30, "structure_from_the_learned_potential": {"lattice_angstrom": [[-6.077, 0.0, 0.0], [1.519, -6.128, 0.0], [-1.52, 0.494, 37.742]], "species": ["Si", "Si", "W", "W", "Si", "Si", "Si", "Si", "W", "W", "Si", "Si", "O", "O", "Ga", "Ga", "O", "O", "Ga", "Ga", "O", "O", "O", "O", "Ga", "Ga", "O", "O", "Ga", "Ga", "O", "O", "O", "O", "Ga", "Ga", "O", "O", "Ga", "Ga", "O", "O", "O", "O", "Ga", "Ga", "O", "O", "Ga", "Ga", "O", "O", "O", "O", "Ga", "Ga", "O", "O", "Ga", "Ga", "O", "O", "O", "O", "Ga", "Ga", "O", "O", "Ga", "Ga", "O", "O", "O", "O", "Ga", "Ga", "O", "O", "Ga", "Ga", "O", "O", "O", "O", "Ga", "Ga", "O", "O", "Ga", "Ga", "O", "O", "Si", "Si", "W", "W", "Si", "Si", "Si", "Si", "W", "W", "Si", "Si", "Si", "Si", "W", "W", "Si", "Si", "Si", "Si", "W", "W", "Si", "Si", "Si", "Si", "W", "W", "Si", "Si"], "cartesian_positions_angstrom": [[-1.521, -5.566, -14.759], [-4.56, -5.566, -14.759], [-3.042, -3.501, -14.789], [-0.004, -3.501, -14.789], [-1.522, -1.456, -14.713], [-4.56, -1.456, -14.713], [-4.561, -3.894, -12.779], [-1.523, -3.894, -12.779], [-0.002, -5.924, -12.722], [-3.041, -5.924, -12.722], [-3.039, -1.903, -12.494], [-0.001, -1.903, -12.494], [-0.003, -5.975, -10.719], [-3.042, -5.975, -10.719], [-3.038, -2.745, -10.174], [0.0, -2.745, -10.174], [-4.557, -3.762, -9.836], [-1.519, -3.761, -9.836], [-4.56, -5.666, -9.485], [-1.522, -5.665, -9.485], [-3.04, -1.426, -8.842], [-0.002, -1.427, -8.842], [-3.039, -5.509, -8.118], [-0.001, -5.508, -8.118], [-4.559, -1.28, -7.409], [-1.52, -1.28, -7.409], [-4.558, -3.188, -7.109], [-1.52, -3.187, -7.11], [-3.039, -4.176, -6.794], [-0.001, -4.176, -6.794], [-0.001, -0.911, -6.27], [-3.039, -0.912, -6.27], [-3.039, -4.652, -5.034], [-0.0, -4.652, -5.034], [0.0, -1.377, -4.484], [-3.038, -1.377, -4.484], [-4.557, -2.371, -4.196], [-1.519, -2.371, -4.196], [-4.557, -4.28, -3.866], [-1.519, -4.28, -3.866], [0.0, -0.043, -3.178], [-3.038, -0.043, -3.178], [-3.038, -4.115, -2.462], [0.0, -4.115, -2.462], [-3.038, -6.005, -1.775], [0.0, -6.005, -1.775], [-4.557, -1.787, -1.445], [-1.519, -1.787, -1.445], [-3.038, -2.78, -1.156], [0.0, -2.78, -1.156], [-4.557, -5.652, -0.616], [-1.519, -5.652, -0.616], [-3.038, -3.248, 0.616], [0.0, -3.248, 0.616], [-4.557, -6.119, 1.156], [-1.519, -6.119, 1.156], [-4.557, -0.985, 1.445], [-1.519, -0.985, 1.445], [-4.557, -2.894, 1.775], [-1.519, -2.894, 1.775], [-4.557, -4.785, 2.462], [-1.519, -4.785, 2.462], [-3.038, -2.729, 3.178], [0.0, -2.729, 3.178], [-3.038, -4.619, 3.866], [0.0, -4.619, 3.866], [-4.557, -0.401, 4.196], [-1.519, -0.401, 4.196], [-3.038, -1.394, 4.484], [0.0, -1.394, 4.484], [-4.557, -4.247, 5.035], [-1.519, -4.247, 5.035], [-3.038, -1.858, 6.27], [0.001, -1.858, 6.27], [-1.517, -4.722, 6.794], [-4.556, -4.722, 6.794], [0.002, -5.711, 7.111], [-3.037, -5.711, 7.11], [-1.519, -1.491, 7.408], [-4.557, -1.491, 7.409], [-4.557, -3.39, 8.118], [-1.519, -3.39, 8.118], [-3.038, -1.344, 8.84], [0.0, -1.344, 8.84], [0.0, -3.233, 9.485], [-3.038, -3.232, 9.485], [-3.036, -5.137, 9.843], [0.002, -5.137, 9.842], [-3.036, -0.026, 10.172], [0.002, -0.026, 10.171], [-4.557, -2.924, 10.718], [-1.519, -2.923, 10.718], [-0.002, -0.865, 12.487], [-3.04, -0.865, 12.487], [-4.56, -2.975, 12.721], [-1.522, -2.975, 12.721], [-0.004, -5.006, 12.772], [-3.043, -5.006, 12.772], [-4.56, -1.32, 14.708], [-1.522, -1.32, 14.708], [-4.561, -5.402, 14.786], [-1.522, -5.402, 14.786], [-3.04, -3.338, 14.756], [-0.002, -3.338, 14.756], [-3.041, -5.836, 16.808], [-0.003, -5.836, 16.808], [-0.004, -1.74, 16.827], [-3.043, -1.74, 16.827], [-4.56, -3.782, 16.827], [-1.522, -3.782, 16.827], [-4.561, -2.163, 18.86], [-1.522, -2.163, 18.86], [-0.004, -4.205, 18.87], [-3.043, -4.205, 18.87], [-0.003, -0.12, 18.88], [-3.042, -0.12, 18.88], [-4.56, -4.628, 20.913], [-1.522, -4.628, 20.913], [-1.524, -0.542, 20.914], [-4.562, -0.542, 20.914], [-0.004, -2.575, 20.932], [-3.042, -2.575, 20.932]]}, "structure_relaxed_in_r2scan": {"lattice_angstrom": [[-6.077, 0.0, 0.0], [1.519, -6.128, 0.0], [-1.516, 0.385, 37.737]], "species": ["Si", "Si", "W", "W", "Si", "Si", "Si", "Si", "W", "W", "Si", "Si", "O", "O", "Ga", "Ga", "O", "O", "Ga", "Ga", "O", "O", "O", "O", "Ga", "Ga", "O", "O", "Ga", "Ga", "O", "O", "O", "O", "Ga", "Ga", "O", "O", "Ga", "Ga", "O", "O", "O", "O", "Ga", "Ga", "O", "O", "Ga", "Ga", "O", "O", "O", "O", "Ga", "Ga", "O", "O", "Ga", "Ga", "O", "O", "O", "O", "Ga", "Ga", "O", "O", "Ga", "Ga", "O", "O", "O", "O", "Ga", "Ga", "O", "O", "Ga", "Ga", "O", "O", "O", "O", "Ga", "Ga", "O", "O", "Ga", "Ga", "O", "O", "Si", "Si", "W", "W", "Si", "Si", "Si", "Si", "W", "W", "Si", "Si", "Si", "Si", "W", "W", "Si", "Si", "Si", "Si", "W", "W", "Si", "Si", "Si", "Si", "W", "W", "Si", "Si"], "cartesian_positions_angstrom": [[-1.521, -5.517, -14.751], [-4.559, -5.517, -14.751], [-3.035, -3.456, -14.758], [0.003, -3.456, -14.758], [-1.515, -1.41, -14.727], [-4.553, -1.41, -14.727], [-4.555, -3.909, -12.788], [-1.516, -3.909, -12.788], [0.005, -5.942, -12.674], [-3.033, -5.942, -12.674], [-3.035, -1.887, -12.538], [0.003, -1.887, -12.538], [0.001, -5.986, -10.678], [-3.038, -5.986, -10.678], [-3.042, -2.747, -10.202], [-0.004, -2.748, -10.202], [-4.56, -3.76, -9.806], [-1.522, -3.759, -9.806], [-4.558, -5.661, -9.476], [-1.52, -5.661, -9.476], [-3.04, -1.432, -8.822], [-0.002, -1.434, -8.823], [-3.04, -5.507, -8.098], [-0.002, -5.507, -8.098], [-4.559, -1.281, -7.424], [-1.52, -1.281, -7.423], [-4.558, -3.181, -7.072], [-1.52, -3.182, -7.072], [-3.039, -4.171, -6.794], [-0.001, -4.171, -6.794], [-0.001, -0.917, -6.258], [-3.039, -0.917, -6.259], [-3.038, -4.639, -5.02], [-0.0, -4.639, -5.02], [0.0, -1.377, -4.484], [-3.038, -1.377, -4.484], [-4.557, -2.371, -4.196], [-1.519, -2.371, -4.196], [-4.557, -4.28, -3.866], [-1.519, -4.28, -3.866], [0.0, -0.043, -3.178], [-3.038, -0.043, -3.178], [-3.038, -4.115, -2.462], [0.0, -4.115, -2.462], [-3.038, -6.005, -1.775], [0.0, -6.005, -1.775], [-4.557, -1.787, -1.445], [-1.519, -1.787, -1.445], [-3.038, -2.78, -1.156], [0.0, -2.78, -1.156], [-4.557, -5.652, -0.616], [-1.519, -5.652, -0.616], [-3.038, -3.248, 0.616], [0.0, -3.248, 0.616], [-4.557, -6.119, 1.156], [-1.519, -6.119, 1.156], [-4.557, -0.985, 1.445], [-1.519, -0.985, 1.445], [-4.557, -2.894, 1.775], [-1.519, -2.894, 1.775], [-4.557, -4.785, 2.462], [-1.519, -4.785, 2.462], [-3.038, -2.729, 3.178], [0.0, -2.729, 3.178], [-3.038, -4.619, 3.866], [0.0, -4.619, 3.866], [-4.557, -0.401, 4.196], [-1.519, -0.401, 4.196], [-3.038, -1.394, 4.484], [0.0, -1.394, 4.484], [-4.557, -4.258, 5.02], [-1.519, -4.258, 5.02], [-3.038, -1.85, 6.26], [0.0, -1.85, 6.26], [-1.519, -4.721, 6.796], [-4.557, -4.721, 6.796], [0.0, -5.71, 7.074], [-3.038, -5.71, 7.074], [-1.519, -1.483, 7.424], [-4.557, -1.483, 7.424], [-4.558, -3.384, 8.1], [-1.519, -3.384, 8.099], [-3.038, -1.328, 8.823], [0.0, -1.328, 8.823], [-0.002, -3.228, 9.478], [-3.04, -3.227, 9.478], [-3.038, -5.128, 9.808], [0.0, -5.129, 9.808], [-3.037, -0.013, 10.203], [0.001, -0.014, 10.203], [-4.561, -2.901, 10.68], [-1.523, -2.901, 10.68], [-0.007, -0.867, 12.54], [-3.045, -0.867, 12.54], [-4.566, -2.939, 12.676], [-1.528, -2.939, 12.676], [-0.006, -4.972, 12.79], [-3.045, -4.972, 12.79], [-4.565, -1.34, 14.729], [-1.527, -1.34, 14.729], [-4.564, -5.422, 14.761], [-1.526, -5.422, 14.761], [-3.04, -3.361, 14.754], [-0.002, -3.361, 14.754], [-3.041, -5.86, 16.81], [-0.003, -5.86, 16.81], [-0.003, -1.765, 16.816], [-3.041, -1.765, 16.816], [-4.56, -3.805, 16.827], [-1.522, -3.805, 16.827], [-4.556, -2.205, 18.864], [-1.518, -2.205, 18.864], [-0.0, -4.245, 18.869], [-3.039, -4.245, 18.869], [-0.002, -0.156, 18.875], [-3.041, -0.156, 18.875], [-4.555, -4.685, 20.912], [-1.517, -4.685, 20.912], [-1.517, -0.597, 20.923], [-4.556, -0.597, 20.923], [0.002, -2.63, 20.93], [-3.036, -2.63, 20.93]]}}], "notes_on_the_results": {"notes": ["the valence edge is the highest level on the k-mesh, without spin–orbit coupling, so the gap and the hole barrier may be a little over this method's converged values"]}, "run_times": ["structure search with the learned potential PET-MAD, 4 runs (118 to 256 atoms): 583 to 1,171 s each on 16 vCPUs (AMD EPYC).", "r²SCAN relaxation, 2 runs (122 to 256 atoms): 97 to 563 s each on 16 vCPUs (AMD EPYC).", "r²SCAN single point (256 atoms): 2,725 s on 16 vCPUs (AMD EPYC).", "r²SCAN single point (122 atoms): 177 s on 16 vCPUs (Intel Xeon)."]}